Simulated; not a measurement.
{"formula": "BaSeO4", "space_group": "Pnma", "property": "effective masses", "method": {"name": "r²SCAN without spin–orbit coupling or phonons, as the bare bands' conductivity masses, averaged over each edge's carriers at 300 K", "program": "The DFT code and BoltzTraP2 26.3.1"}, "notes": ["A carrier's mass is the harmonic mean over directions.", "The distance to the next band is the least at one k-point, among the states within 0.1 eV of the edge.", "Coordinates of k are in the reciprocal axes of the conventional cell.", "The remaining notes are on the crystal's structure and ground state.", "The gap in r²SCAN is typically 20 to 30% too narrow, by our tests."], "caution": "Some of these results are doubtful; see the notes after them.", "structure": {"cell": {"a": 9.044, "b": 5.694, "c": 7.381}, "sites": [["Ba", "4c", 0.1819, 0.25, 0.1584], ["Se", "4c", 0.065, 0.25, 0.6846], ["O", "4c", 0.2025, 0.25, 0.539], ["O", "4c", 0.402, 0.25, 0.9114], ["O", "8d", 0.0807, 0.0159, 0.8158]], "relaxed_in": "r²SCAN", "starting_structure": "a measured one from the Crystallography Open Database"}, "values": {"electron_mass_mₑ": 0.58, "electron_masses_by_direction_mₑ": {"along b": 0.56, "along c": 0.58, "along a": 0.61}, "electron_density_of_states_mass_mₑ": 0.57, "effective_density_of_conduction_states_at_300_K_per_cm3": 1.1e+19, "conduction_bottom_at": "Γ", "distance_to_the_next_conduction_band_eV": 0.68, "hole_mass_mₑ": 5.7, "hole_masses_by_direction_mₑ": {"along b": 3.1, "along c": 7.0, "along a": 17}, "hole_density_of_states_mass_mₑ": 8.4, "effective_density_of_valence_states_at_300_K_per_cm3": 6.1e+20, "valence_top_at": "near k = (0, 0, 0.28)", "distance_to_the_next_valence_band_eV": 0.0}, "ground_state": {"method": "r²SCAN", "program": "dft", "energy_above_hull_meV_per_atom": 0, "magnetic_order": "none"}, "notes_on_the_results": {"on_the_method": {"known_error": "We have no test on bands as narrow as its holes', whose masses depend strongly on the functional, and whose real carriers often hop as small polarons, while in our tests the electrons' masses of 12 semiconductors were 8% off HSE06's."}}, "run_times": {"this_property": ["r²SCAN single point with band energies, 5 runs (24 atoms, 24 k-points): from 7 s (bands at 36 k-points) to 39 s (bands at 320 k-points) on 16 vCPUs (AMD EPYC), summing to 2.0 min.", "r²SCAN single point with band energies, 2 runs (24 atoms, 24 k-points): 7 s (bands at 1 k-point) and 20 s (bands at 4 k-points) on 4 vCPUs (AMD EPYC).", "BoltzTraP2, band interpolation and Boltzmann transport (24 atoms, 12 bands, 374 irreducible k-points): 12 s on 4 vCPUs (AMD EPYC).", "Together these used 35 vCPU-minutes."]}}